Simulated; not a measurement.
{"formula": "ZrNi", "space_group": "Cmcm", "property": "surface energy and work function", "of": {"face": "(0 0 1)", "termination": "ZrNi, with ZrNi at 2.02 Å beneath it as cut"}, "method": {"name": "r²SCAN on a slab", "program": "dft", "known_error": "In our r²SCAN tests, work functions were 0.2 eV too low on average and up to 0.7 (37 faces of 16 crystals), and five elements' mean surface energies within 21% of measurement; compounds' are untested."}, "notes": ["The slab has no spin, so any moment that Ni would take up at the face is left out.", "The surface stress is rough: in our test on one face of a metal, it went from 0.8 to 1.9 N/m with the mesh and the thickness.", "The cut breaks 24.4 Zr–Ni (2.66 Å), 18.3 Zr–Zr (3.43 Å) and 6.1 Ni–Ni (2.62 Å) bonds per nm², for the two new faces together.", "The slab is bare and stoichiometric. A learned potential (PET-OMat) chose its cut and starting positions, from which r²SCAN relaxed it. A reconstruction may have been missed, and no other thickness was tried."], "structure": {"cell": {"a": 3.266, "b": 10.023, "c": 4.043}, "sites": [["Zr", "4c", 0, 0.1381, 0.25], ["Ni", "4c", 0, 0.4169, 0.25]], "relaxed_in": "r²SCAN", "starting_structure": "a measured one from the Crystallography Open Database", "slab": {"atoms": 16, "thickness_A": 16.2, "surface_cell": {"a": 3.27, "b": 5.27, "gamma": 108.0}}}, "values": {"surface_energy_J_per_m2": 2.07, "work_function_eV": 3.87, "tensile_surface_stress_averaged_over_directions_N_per_m": 1.8, "outer_atoms_move_out_from_slab_middle_A": {"Zr": -0.11, "Ni": -0.1}}, "ground_state": {"method": "r²SCAN", "program": "dft", "energy_above_hull_meV_per_atom": 0, "magnetic_order": "none"}, "run_times": {"this_property": ["The learned potential PET-OMat, first guess at the structure, which DFT may not use (4 atoms): 7 s on 4 vCPUs (AMD EPYC).", "The learned potential PET-OMat, screening and relaxations of candidate slabs, 3 runs (at most 112 atoms): from 32 s (1 face) to 82 s (12 faces) on 16 vCPUs, summing to 2.5 min.", "r²SCAN relaxation in a fixed cell (12 atoms, 108 k-points, cell with vacuum, 5 steps): 41 s on 4 vCPUs (Intel Xeon 6975P-C).", "r²SCAN relaxation in a fixed cell (20 atoms, 72 k-points, cell with vacuum, 4 steps): 29 s on 16 vCPUs (AMD EPYC).", "r²SCAN single point (12 atoms, 238 k-points, cell with vacuum): 28 s on 4 vCPUs (AMD EPYC 9R45).", "r²SCAN single point (20 atoms, 153 k-points, cell with vacuum): 29 s on 16 vCPUs (AMD EPYC).", "r²SCAN single point, 3 runs: from 71 s (16 atoms, 289 k-points, cell with vacuum) to 94 s (4 atoms, 3,094 k-points) on 4 vCPUs, summing to 4.2 min.", "r²SCAN single point (4 atoms, 17×17×17 k-mesh): 7 s on 16 vCPUs (AMD EPYC).", "r²SCAN relaxation in a fixed cell (16 atoms, 84 k-points, cell with vacuum, 5 steps): 2.5 min on 4 vCPUs (Intel Xeon Platinum 8488C).", "Together these used 90 vCPU-minutes.", "These runs were for 3 cuts of its faces together."]}}